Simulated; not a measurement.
{"title": "Diffusion of Ti through Pd₂Si, by Pd vacancies", "series": ["Guests in Pd₂Si, on the Pd site", "Ti in silicides, on a metal's site"], "method": "Plane-wave PAW DFT in our DFT code, in a neutral periodic cell of the ideal crystal, of fixed size, at 0 K, with no zero-point energy or spin–orbit coupling. The learned potential PET-OMat-S 1.0 proposed starting structures, and gives none of the values. r²SCAN relaxed them with quicker settings: a 2×2×2 k-mesh, a smearing of 0.2 eV, coarser grids, larger cores for a host's late metals, and plane waves that fade out around 390 eV. r²SCAN's energies are single points at those structures, on a 6×6×5 mesh (interpolated from a coarser one) with that cutoff at 390 eV and a search for lower electronic and magnetic states, and are extrapolated from a smearing of 0.1 eV to none. PBEsol, RPBE and optB86b-vdW gave single points on the coarse mesh, with spin only where r²SCAN has moments and with those structures stretched to each one's own lattice, and take r²SCAN's correction for the mesh.", "search": "The potential found 21 forms and tried 105 paths between them. r²SCAN then made 25 relaxations, screened the saddles that could matter by single points, and made 16 climbing-image elastic bands, from bent starts. No saddle's vibrations were calculated. The search allows one vacancy, within 5.1 Å of the guest, and at most one host atom on a wrong site, so it leaves out clusters of vacancies. This is diffusion through the perfect lattice, while in a real film grain boundaries are often much faster.", "definitions": "The migration barrier is the highest saddle of the lowest path found on which the guest can travel without end, over the defect's lowest form. The pair has to travel as a whole, so the vacancy must also get round the guest, or leave it and come back. A binding energy is positive where the two attract. The activation energies are the highest saddle over the lone guest on its site, with and without the cost of making the vacancy, and hold at low temperature while few guests are paired. But where a vacancy costs less than the binding energy, most guests on these sites are paired in equilibrium, so the one with equilibrium vacancies counts from the pair, and equals the migration barrier. Clusters aren't allowed for. A guest that prefers another sort of site has to pay that difference too. A removed host atom goes to a reservoir at either of two limits. Each is where the host meets that pure element (face-centred cubic Pd; diamond-cubic Si) or, if that comes first, where the other element's vacancies cost nothing. Each method has its own limits, which are named as in r²SCAN. These are outer bounds, which ignore antisites, the host's other compounds and any that the guest would form. A relaxation volume is by how much the defect would swell the crystal at a fixed shape (which the bulk modulus also assumes), and directions are on the conventional cell's three axes.", "known_errors": "Against measurements, the main method's activation energies with equilibrium vacancies, taken at a pure element's chemical potential or midway between the two and not at these records' narrower limits, were 51% off on average (2.25 eV, and at worst 101% too high, for Mo in MoSi₂) for 10 cases in TiC, ZrC, NbC, NiAl, MoSi₂, TiSi₂, CoSi₂ and TiN, and 9 were too high. That misses our mark for the values. The other functionals erred alike. The cell's size and the search's limits explain a part. The rest, which wasn't tested, is probably that real samples are off stoichiometry, and diffuse by clusters of defects or along boundaries. So diffusion in a real film may be many decades faster. The barrier wasn't checked apart from the other terms. In tests, a final mesh 1.6 times as dense moved 9 barriers by 0.01 eV on average (0.4% of their size, and 0.03 eV at most), and 21 vacancies' formation energies by 0.03 eV on average (1.4% of their size, and 0.13 eV at most). Cells of twice the size moved 14 barriers by 0.09 eV on average (3.0% of their size, and 0.39 eV at most), and 12 vacancies' formation energies by 0.07 eV on average (2.3% of their size, and 0.29 eV at most). VASP in our DFT code's place moved 7 barriers by 0.01 eV on average (0.3% of their size, and 0.02 eV at most), and 4 vacancies' formation energies by 0.01 eV on average (0.3% of their size, and 0.02 eV at most). The search can miss a lower path or form. Of 53 routes that a test searched again, twice as hard and with other potentials, 4 ended with a saddle or a resting form over 0.1 eV lower, and 2 with one that much higher, by up to 23% of the barrier. Binding energies are less sure in proportion. The denser mesh moved 7 of them by 0.03 eV on average (9% of their size, and 0.06 eV at most), and the larger cells moved 10 by 0.04 eV (10%, and 0.14 eV at most).", "host": {"name": "Pd₂Si", "structure": "Fe₂P type", "space_group": "P-62m (189)", "r²SCAN lattice constants, Å": [6.468, 6.468, 3.505], "r²SCAN bulk modulus, GPa": 194, "supercell": "108 sites, at least 11.2 Å from their images", "formation energy, eV per atom": {"r²SCAN": -0.69, "PBEsol": -0.76, "RPBE": -0.66, "optB86b-vdW": -0.67}, "r²SCAN mean Bader charges, e": {"Pd": -0.39, "Si": 0.78}, "r²SCAN chemical potentials, in eV from the pure elements'": {"Pd-rich": {"Pd": 0.0, "Si": -2.08}, "Si-rich": {"Pd": -1.04, "Si": 0.0}}}, "values": {"migration barrier, eV": {"r²SCAN": 1.32, "PBEsol": 1.53, "RPBE": 1.26, "optB86b-vdW": 1.51}, "vacancy's formation energy, eV": {"against pure Pd": {"r²SCAN": 1.58, "PBEsol": 1.71, "RPBE": 1.44, "optB86b-vdW": 1.64}, "Pd-rich": {"r²SCAN": 1.58, "PBEsol": 1.71, "RPBE": 1.44, "optB86b-vdW": 1.64}, "Si-rich": {"r²SCAN": 0.54, "PBEsol": 0.57, "RPBE": 0.45}}, "activation energy with equilibrium vacancies, eV": {"Pd-rich": {"r²SCAN": 2.83, "PBEsol": 3.14, "RPBE": 2.64, "optB86b-vdW": 3.0}, "Si-rich": {"r²SCAN": 1.79, "PBEsol": 1.99, "RPBE": 1.65, "optB86b-vdW": 1.99}}, "binding energy of the lowest pair, eV": {"r²SCAN": 0.06, "PBEsol": 0.11, "RPBE": 0.06, "optB86b-vdW": 0.14}, "activation energy at a fixed concentration of vacancies, eV": {"r²SCAN": 1.26, "PBEsol": 1.42, "RPBE": 1.2, "optB86b-vdW": 1.37}, "the path's highest hop that moves the guest": {"in which": "the guest moves 3.43 Å", "its top over the lowest pair, eV": {"r²SCAN": 1.32, "PBEsol": 1.53, "RPBE": 1.26, "optB86b-vdW": 1.51}}, "directions": "That barrier is for travel within the (0 0 1) plane or any equivalent. No way in all three dimensions was established. A vacancy that goes further than 5.1 Å from the guest wasn't tried, and might open more directions at that barrier."}, "rates": {"about": "Each is log₁₀ of a rate in s⁻¹, as ν exp(−E/kT) with that functional's energy. ν is 3.2 THz, the frequency in a sine-shaped well of the limiting hop's r²SCAN height, length and mass. That leaves out the entropy and the number of equivalent hops, which can add two or more decades, and an error of 0.1 eV is 0.75 decades at 400 °C.", "one pair's passages over the highest saddle": {"100 °C": {"r²SCAN": -5.3, "PBEsol": -8.2, "RPBE": -4.4, "optB86b-vdW": -7.8}, "400 °C": {"r²SCAN": 2.6, "PBEsol": 1.0, "RPBE": 3.1, "optB86b-vdW": 1.2}, "800 °C": {"r²SCAN": 6.3, "PBEsol": 5.3, "RPBE": 6.6, "optB86b-vdW": 5.4}}}, "the lowest form, in r²SCAN": {"form": "The guest is on a site of Pd, 0.11 Å from its centre. Empty site: Pd (4.7 Å from the guest).", "guest's nearest atoms' distances, Å": {"Si": [2.74, 2.74, 2.75, 2.76, 2.86], "Pd": [2.77, 2.78, 2.88, 2.89, 2.9, 2.9, 3.18, 3.2, 3.31, 3.35, 3.44, 3.49]}, "guest's Bader charge, e": 1.47, "guest's Bader volume, Å³": 10.4, "guest's moment, μB": 0.6, "relaxation volume, Å³": -3.9, "atoms around the guest (x y z from it, Å)": "Si 0.58 -1.90 1.89; Si 0.58 1.91 1.89; Si 0.58 -1.91 -1.90; Si 0.58 1.92 -1.89; Pd 2.09 0.00 1.83; Pd 2.08 0.00 -1.85; Si -2.86 0.01 0.04; Pd -1.84 1.45 -1.68; Pd -1.84 -1.45 -1.68; Pd -1.87 -1.46 1.68; Pd -1.86 1.46 1.68; Pd 2.37 2.12 -0.01; Pd 2.39 -2.12 -0.01; Pd -0.55 -3.26 -0.02; Pd -0.58 3.30 -0.02; Pd -0.18 0.01 3.44; Pd -0.15 0.01 -3.49"}, "the highest saddle, in r²SCAN": {"on a hop in which": "the guest moves 3.43 Å", "guest's nearest atoms' distances, Å": {"Si": [2.65, 2.65, 3.02], "Pd": [2.71, 2.71, 2.75, 2.8, 2.8, 3.37, 3.38]}, "guest's Bader charge, e": 1.41, "guest's Bader volume, Å³": 12.2, "guest's moment, μB": 1.01, "relaxation volume, Å³": 4.9, "guest's moment in the other methods, μB": {"PBEsol": 0.0, "RPBE": 0.6, "optB86b-vdW": 0.0}, "atoms around the guest (x y z from it, Å)": "Si -0.66 0.03 -2.57; Si -0.66 0.03 2.57; Pd 0.79 -1.82 1.85; Pd 0.79 -1.82 -1.85; Pd -2.15 1.71 0.00; Pd 0.15 2.20 1.73; Pd 0.15 2.20 -1.73; Si 2.40 -1.84 0.00; Pd -2.88 -0.37 1.72; Pd -2.88 -0.37 -1.72"}, "path": {"about": "Energies here are r²SCAN's with the quicker settings, over form A, which is the lowest with the final ones. These hops can be repeated without end, and each round advances the guest by 3.23 Å along [0 1 0] on average.", "forms": {"A": {"energy, eV": 0.0, "form": "The guest is on a site of Pd, 0.11 Å from its centre. Empty site: Pd (4.7 Å from the guest)."}, "B": {"energy, eV": 0.02, "form": "The guest is on a site of Pd, 0.26 Å from its centre. Empty site: Pd (2.6 Å from the guest)."}, "C": {"energy, eV": 0.05, "form": "The guest is on a site of Pd, 0.17 Å from its centre. Empty site: Pd (4.8 Å from the guest)."}, "D": {"energy, eV": 0.08, "form": "The guest is on a site of Pd, 0.15 Å from its centre. Empty site: Pd (4.7 Å from the guest)."}, "E": {"energy, eV": 0.14, "form": "The guest is on a site of Pd, 0.13 Å from its centre. Empty site: Pd (3.3 Å from the guest)."}, "F": {"energy, eV": 0.13, "form": "The guest is on a site of Pd, 0.19 Å from its centre. Empty site: Pd (3.5 Å from the guest)."}}, "hops": [{"from": "B", "to": "C", "in which": "an atom of Pd moves 2.61 Å", "top, eV": 1.25}, {"from": "C", "to": "D", "in which": "an atom of Pd moves 2.65 Å", "top, eV": 0.98}, {"from": "D", "to": "E", "in which": "an atom of Pd moves 2.68 Å", "top, eV": 1.0}, {"from": "E", "to": "F", "in which": "the guest moves 3.43 Å", "top, eV": 1.34}, {"from": "F", "to": "E", "in which": "an atom of Pd moves 2.96 Å", "top, eV": 1.14}, {"from": "E", "to": "D", "in which": "an atom of Pd moves 2.68 Å", "top, eV": 1.0}, {"from": "D", "to": "C", "in which": "an atom of Pd moves 2.65 Å", "top, eV": 0.98}, {"from": "C", "to": "B", "in which": "an atom of Pd moves 2.61 Å", "top, eV": 1.25}]}, "run_times": ["r²SCAN relaxation of the perfect supercell, in our DFT code (108 atoms): 83 s on 16 vCPUs (AMD EPYC).", "r²SCAN single points at the full cutoff, on the fine mesh with a search for lower electronic states, and on the coarse mesh, in our DFT code, 8 runs (107 to 108 atoms): 27 to 62 s each on one H100.", "single points in PBEsol, RPBE, optB86b-vdW, in our DFT code, 4 runs (107 to 108 atoms): 11 to 71 s each on one H100.", "relaxations of a reference crystal or molecule in each functional, in our DFT code, 8 runs (1 to 9 atoms): 5 to 43 s each on 8 vCPUs (AMD EPYC, Intel Xeon).", "a search for forms and paths with the learned potential PET-OMat-S 1.0, which only proposes structures (107 atoms): 1,056 s on 8 vCPUs (AMD EPYC).", "a stretch of the search for the lowest path, which is many r²SCAN relaxations and elastic bands, in our DFT code (107 atoms): 1,537 s on one H100.", "a search for single sites' forms with the learned potential PET-OMat-S 1.0, which only proposes structures, 2 runs (107 to 108 atoms): 170 to 696 s each on 4 vCPUs (AMD EPYC, Intel Xeon).", "r²SCAN relaxations of one site, in our DFT code, 2 runs (107 to 108 atoms): 579 to 1,082 s each on 8 vCPUs (AMD EPYC 9755, Intel Xeon)."]}